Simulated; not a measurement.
{"material": "monolayer MoSe₂ on VTe₂", "family": "contacts to monolayer semiconductors", "design": {"channel": "MoSe2", "contact": "VTe2", "face": null}, "system": "monolayer MoSe₂ on VTe₂", "channel": "MoSe₂", "contact": "VTe₂", "contact_structure": "1T", "contact_face": "(0001)", "method": "One unstrained sheet on a slab of the contact, relaxed in r²SCAN+rVV10 by our DFT code, with 0.1 eV of Gaussian smearing, from a structure that the learned potential PET-MAD had chosen and relaxed. The free sheet's HSE06 band edges, with spin–orbit shifts from r²SCAN in VASP, are placed by the electrostatic potential at the sheet's innermost atoms. The values are the cells' weighted mean.", "check_against_measurements": {"summary": "Against published spectra of 18 monolayers on clean conductors (such as those of Bruix et al.), hole barriers were 0.20 eV off (root mean square, and 0.64 at worst), and the change from one channel to another 0.13 eV off, while three monolayer transistors' electron barriers (Xing et al. and Liu et al.) were 0.16 to 0.63 eV under the calculated ones. The change from one contact to another is much less sure: in those spectra it was 0.23 eV off, no better than predicting no change (0.20), and in devices, mostly of thicker flakes that were calculated as one sheet, it was 0.34 eV off against 0.42, a gain that rests on one laboratory's series, with only 5 of 14 large calculated changes measured at half their size or more. One more measured contact gave no result, as its relaxation didn't settle. A later comparison, with one spectrum each of MoSSe, WSSe, PtTe₂, phosphorene, arsenene and PbI₂ (such as that of Sakano et al.), was worse: their hole barriers were 0.38 eV off (0.73 for phosphorene), and a change of channel 0.41 eV, against 0.73 for predicting none. Beyond those, only the dichalcogenides of Mo and W, PtSe₂, InSe and GaSe were compared. The other properties, the metallic compounds and most of the other contacts weren't.", "properties": {"electron barrier": {"bar": "missed, with an error of 0.23 eV in a change of contact in spectra, against 0.20 for predicting no change, though it met the bar in devices and, over all the spectra, for a change of channel", "least_change_taken_as_resolved": "0.45 eV"}, "hole barrier": {"bar": "missed, with an error of 0.23 eV in a change of contact in spectra, against 0.20 for predicting no change, though it met the bar in devices and, over all the spectra, for a change of channel", "least_change_taken_as_resolved": "0.45 eV"}}, "failed": {"a barrier's change between two contacts, against spectra": "an error in a change of 0.23 eV, against a bar of 0.40 and 0.20 for predicting no change, though it beat that against devices"}}, "limits": "This is an ideal, clean and static contact to an undoped sheet, unlike a metal that is evaporated straight onto one. The free sheet's edges are moved rigidly, which leaves out the contact's screening of the gap and the mixing of their states. Barriers read from transistors can be far lower. Only pure Fe, Co and Ni have spin, and no charge density wave is looked for, though a contact's free top layer can relax into one. The sheet can shift one thin slab's work function by up to about 0.3 eV.", "definitions": "The electron barrier is the sheet's conduction edge less the Fermi level, and the hole barrier the Fermi level less its valence edge. The spacing is between the two facing planes of atoms. The work of separation parts the two without letting either relax.", "free_sheet": {"structure": "2H", "lattice_A": [3.304, 3.304], "ionisation_energy_eV": 5.622, "electron_affinity_eV": 3.817}, "values": {"electron_barrier_eV": 1.037, "hole_barrier_eV": 0.768, "work_function_of_slab_underside_eV": 4.84, "vacuum_level_change_on_adding_sheet_eV": 0.02, "rigid_work_of_separation_J_per_m2": 0.286, "spacing_between_outer_planes_A": 3.67}, "cells": [{"contact_thickness": "2 layers", "contact_strains": [0.0032, 0.0032], "area_A2": 179.59, "weight": 1, "values": {"electron_barrier_eV": 1.037, "hole_barrier_eV": 0.768, "work_function_of_slab_underside_eV": 4.84, "vacuum_level_change_on_adding_sheet_eV": 0.02, "rigid_work_of_separation_J_per_m2": 0.286, "spacing_between_outer_planes_A": 3.67}, "largest_force_eV_per_A": 0.026, "structure_from_learned_potential": {"cell_A": [[-1.652, -14.305, 0.0], [11.563, -8.583, 0.0], [0.0, 0.0, 31.21]], "symbols": ["Mo", "Se", "Se", "Mo", "Se", "Se", "Mo", "Se", "Se", "Mo", "Se", "Se", "Mo", "Se", "Se", "Mo", "Se", "Se", "Mo", "Se", "Se", "Mo", "Se", "Se", "Mo", "Se", "Se", "Mo", "Se", "Se", "Mo", "Se", "Se", "Mo", "Se", "Se", "Mo", "Se", "Se", "Mo", "Se", "Se", "Mo", "Se", "Se", "Mo", "Se", "Se", "Mo", "Se", "Se", "Mo", "Se", "Se", "Mo", "Se", "Se", "Te", "Te", "Te", "Te", "Te", "Te", "Te", "Te", "Te", "Te", "Te", "Te", "Te", "Te", "Te", "Te", "V", "V", "V", "V", "V", "V", "V", "V", "V", "V", "V", "V", "V", "V", "V", "V", "Te", "Te", "Te", "Te", "Te", "Te", "Te", "Te", "Te", "Te", "Te", "Te", "Te", "Te", "Te", "Te", "Te", "Te", "Te", "Te", "Te", "Te", "Te", "Te", "Te", "Te", "Te", "Te", "Te", "Te", "Te", "Te", "V", "V", "V", "V", "V", "V", "V", "V", "V", "V", "V", "V", "V", "V", "V", "V", "Te", "Te", "Te", "Te", "Te", "Te", "Te", "Te", "Te", "Te", "Te", "Te", "Te", "Te", "Te", "Te"], "positions_A": [[4.13, -29.111, 22.553], [4.13, -27.205, 24.209], [4.131, -27.207, 20.898], [2.481, -26.248, 22.554], [2.476, -24.343, 24.21], [2.478, -24.339, 20.898], [0.825, -23.39, 22.553], [0.827, -21.483, 24.209], [0.828, -21.486, 20.9], [9.083, -31.976, 22.555], [9.085, -30.065, 24.208], [9.086, -30.064, 20.913], [7.431, -29.108, 22.556], [7.433, -27.202, 24.209], [7.439, -27.2, 20.9], [5.78, -26.252, 22.552], [5.779, -24.344, 24.208], [5.775, -24.341, 20.905], [4.126, -23.388, 22.556], [4.129, -21.48, 24.208], [4.136, -21.475, 20.906], [2.476, -20.526, 22.552], [2.476, -18.621, 24.209], [2.476, -18.618, 20.898], [0.825, -17.667, 22.553], [0.823, -15.759, 24.209], [0.823, -15.752, 20.906], [10.74, -29.111, 22.556], [10.738, -27.204, 24.209], [10.741, -27.205, 20.899], [9.086, -26.25, 22.553], [9.085, -24.344, 24.21], [9.084, -24.345, 20.898], [7.433, -23.392, 22.555], [7.435, -21.483, 24.208], [7.437, -21.488, 20.906], [5.784, -20.526, 22.556], [5.782, -18.62, 24.21], [5.786, -18.621, 20.898], [4.129, -17.67, 22.553], [4.13, -15.762, 24.209], [4.127, -15.766, 20.906], [2.478, -14.806, 22.557], [2.479, -12.897, 24.208], [2.487, -12.898, 20.906], [0.826, -11.944, 22.553], [0.825, -10.039, 24.209], [0.825, -10.038, 20.899], [10.733, -23.386, 22.553], [10.737, -21.481, 24.209], [10.741, -21.479, 20.898], [9.087, -20.528, 22.552], [9.083, -18.622, 24.209], [9.081, -18.618, 20.9], [7.432, -17.665, 22.553], [7.432, -15.759, 24.209], [7.435, -15.756, 20.899], [7.434, -17.172, 17.193], [4.546, -15.014, 17.186], [1.643, -12.876, 17.186], [-1.236, -10.733, 17.192], [7.842, -13.593, 17.192], [4.956, -11.447, 17.193], [2.068, -9.297, 17.193], [-0.826, -7.153, 17.179], [8.265, -10.014, 17.186], [5.365, -7.875, 17.186], [2.478, -5.719, 17.192], [-0.417, -3.576, 17.193], [8.668, -6.433, 17.186], [5.779, -4.293, 17.193], [2.895, -2.154, 17.186], [0.0, -0.0, 17.193], [8.669, -15.5, 15.498], [5.783, -13.352, 15.494], [2.892, -11.207, 15.501], [0.003, -9.065, 15.498], [9.086, -11.925, 15.498], [6.196, -9.779, 15.498], [3.303, -7.631, 15.497], [0.416, -5.482, 15.498], [9.5, -8.346, 15.498], [6.607, -6.2, 15.498], [3.719, -4.058, 15.495], [0.825, -1.909, 15.5], [8.262, -19.075, 15.497], [5.37, -16.931, 15.501], [2.479, -14.784, 15.498], [-0.415, -12.639, 15.494], [6.607, -15.259, 13.806], [3.716, -13.111, 13.807], [0.827, -10.966, 13.806], [9.498, -17.404, 13.807], [7.021, -11.681, 13.806], [4.129, -9.537, 13.807], [1.239, -7.39, 13.807], [9.911, -13.827, 13.807], [7.433, -8.105, 13.807], [4.543, -5.96, 13.806], [1.651, -3.813, 13.806], [10.325, -10.251, 13.807], [6.194, -18.833, 13.807], [3.305, -16.688, 13.807], [0.413, -14.544, 13.806], [9.084, -20.98, 13.806], [7.433, -17.166, 10.389], [4.542, -15.02, 10.389], [1.652, -12.875, 10.389], [-1.239, -10.729, 10.389], [7.846, -13.59, 10.389], [4.956, -11.444, 10.389], [2.065, -9.298, 10.389], [-0.826, -7.153, 10.389], [8.259, -10.014, 10.389], [5.368, -7.868, 10.389], [2.478, -5.722, 10.389], [-0.413, -3.576, 10.389], [8.672, -6.437, 10.389], [5.781, -4.292, 10.389], [2.891, -2.146, 10.389], [0.0, 0.0, 10.389], [8.672, -15.497, 8.699], [5.781, -13.352, 8.699], [2.891, -11.206, 8.699], [0.0, -9.06, 8.699], [9.085, -11.921, 8.699], [6.194, -9.775, 8.699], [3.304, -7.63, 8.699], [0.413, -5.484, 8.699], [9.498, -8.345, 8.699], [6.607, -6.199, 8.699], [3.717, -4.053, 8.699], [0.826, -1.907, 8.699], [8.259, -19.074, 8.699], [5.368, -16.928, 8.699], [2.478, -14.782, 8.699], [-0.413, -12.636, 8.699], [6.607, -15.259, 7.0], [3.717, -13.113, 7.0], [0.826, -10.967, 7.0], [9.498, -17.405, 7.0], [7.02, -11.683, 7.0], [4.13, -9.537, 7.0], [1.239, -7.391, 7.0], [9.911, -13.828, 7.0], [7.433, -8.106, 7.0], [4.542, -5.96, 7.0], [1.652, -3.815, 7.0], [10.324, -10.252, 7.0], [6.194, -18.835, 7.0], [3.304, -16.69, 7.0], [0.413, -14.544, 7.0], [9.085, -20.981, 7.0]]}, "structure_after_dft": {"cell_A": [[-1.652, -14.305, 0.0], [11.563, -8.583, 0.0], [0.0, 0.0, 31.21]], "symbols": ["Mo", "Se", "Se", "Mo", "Se", "Se", "Mo", "Se", "Se", "Mo", "Se", "Se", "Mo", "Se", "Se", "Mo", "Se", "Se", "Mo", "Se", "Se", "Mo", "Se", "Se", "Mo", "Se", "Se", "Mo", "Se", "Se", "Mo", "Se", "Se", "Mo", "Se", "Se", "Mo", "Se", "Se", "Mo", "Se", "Se", "Mo", "Se", "Se", "Mo", "Se", "Se", "Mo", "Se", "Se", "Mo", "Se", "Se", "Mo", "Se", "Se", "Te", "Te", "Te", "Te", "Te", "Te", "Te", "Te", "Te", "Te", "Te", "Te", "Te", "Te", "Te", "Te", "V", "V", "V", "V", "V", "V", "V", "V", "V", "V", "V", "V", "V", "V", "V", "V", "Te", "Te", "Te", "Te", "Te", "Te", "Te", "Te", "Te", "Te", "Te", "Te", "Te", "Te", "Te", "Te", "Te", "Te", "Te", "Te", "Te", "Te", "Te", "Te", "Te", "Te", "Te", "Te", "Te", "Te", "Te", "Te", "V", "V", "V", "V", "V", "V", "V", "V", "V", "V", "V", "V", "V", "V", "V", "V", "Te", "Te", "Te", "Te", "Te", "Te", "Te", "Te", "Te", "Te", "Te", "Te", "Te", "Te", "Te", "Te"], "positions_A": [[4.128, -29.112, 22.541], [4.133, -27.204, 24.198], [4.132, -27.206, 20.879], [2.486, -26.245, 22.542], [2.478, -24.339, 24.2], [2.478, -24.336, 20.88], [0.825, -23.39, 22.541], [0.83, -21.482, 24.2], [0.828, -21.486, 20.881], [9.084, -31.972, 22.545], [9.087, -30.063, 24.203], [9.087, -30.063, 20.898], [7.435, -29.105, 22.545], [7.437, -27.198, 24.2], [7.442, -27.198, 20.882], [5.783, -26.25, 22.54], [5.778, -24.343, 24.201], [5.772, -24.34, 20.89], [4.128, -23.381, 22.545], [4.133, -21.474, 24.201], [4.138, -21.47, 20.89], [2.479, -20.524, 22.541], [2.477, -18.619, 24.199], [2.476, -18.617, 20.879], [0.827, -17.661, 22.541], [0.824, -15.754, 24.201], [0.822, -15.747, 20.89], [10.742, -29.111, 22.545], [10.742, -27.202, 24.2], [10.744, -27.204, 20.882], [9.092, -26.249, 22.542], [9.086, -24.343, 24.2], [9.084, -24.344, 20.88], [7.432, -23.394, 22.545], [7.44, -21.483, 24.201], [7.44, -21.49, 20.89], [5.791, -20.525, 22.545], [5.786, -18.618, 24.2], [5.788, -18.62, 20.88], [4.131, -17.672, 22.542], [4.131, -15.763, 24.201], [4.126, -15.768, 20.89], [2.48, -14.804, 22.547], [2.485, -12.894, 24.202], [2.491, -12.897, 20.89], [0.832, -11.944, 22.541], [0.826, -10.038, 24.2], [0.824, -10.039, 20.882], [10.734, -23.383, 22.542], [10.74, -21.477, 24.199], [10.742, -21.476, 20.879], [9.089, -20.525, 22.54], [9.084, -18.619, 24.199], [9.081, -18.615, 20.882], [7.434, -17.66, 22.541], [7.434, -15.754, 24.2], [7.435, -15.751, 20.882], [7.439, -17.169, 17.222], [4.553, -15.005, 17.211], [1.642, -12.872, 17.21], [-1.23, -10.73, 17.216], [7.844, -13.589, 17.216], [4.962, -11.444, 17.221], [2.073, -9.291, 17.222], [-0.822, -7.149, 17.197], [8.274, -10.011, 17.21], [5.366, -7.874, 17.209], [2.483, -5.713, 17.217], [-0.414, -3.572, 17.222], [8.671, -6.425, 17.21], [5.782, -4.289, 17.222], [2.902, -2.155, 17.21], [0.004, 0.006, 17.221], [8.667, -15.496, 15.505], [5.786, -13.34, 15.498], [2.896, -11.201, 15.512], [0.01, -9.063, 15.506], [9.09, -11.925, 15.505], [6.203, -9.776, 15.507], [3.3, -7.624, 15.504], [0.42, -5.471, 15.505], [9.502, -8.336, 15.507], [6.606, -6.197, 15.508], [3.727, -4.055, 15.498], [0.828, -1.903, 15.512], [8.268, -19.065, 15.504], [5.372, -16.926, 15.512], [2.482, -14.778, 15.51], [-0.416, -12.636, 15.498], [6.608, -15.258, 13.814], [3.718, -13.108, 13.816], [0.832, -10.967, 13.814], [9.504, -17.402, 13.814], [7.027, -11.679, 13.811], [4.133, -9.536, 13.818], [1.241, -7.387, 13.814], [9.914, -13.827, 13.814], [7.437, -8.104, 13.816], [4.546, -5.961, 13.811], [1.656, -3.809, 13.814], [10.328, -10.249, 13.818], [6.197, -18.832, 13.818], [3.311, -16.686, 13.816], [0.416, -14.545, 13.816], [9.086, -20.977, 13.811], [7.433, -17.166, 10.402], [4.542, -15.02, 10.402], [1.652, -12.875, 10.402], [-1.239, -10.729, 10.402], [7.846, -13.59, 10.402], [4.956, -11.444, 10.402], [2.065, -9.298, 10.402], [-0.826, -7.153, 10.402], [8.259, -10.014, 10.402], [5.368, -7.868, 10.402], [2.478, -5.722, 10.402], [-0.413, -3.576, 10.402], [8.672, -6.437, 10.402], [5.781, -4.292, 10.402], [2.891, -2.146, 10.402], [0.0, 0.0, 10.402], [8.672, -15.497, 8.714], [5.781, -13.352, 8.714], [2.891, -11.206, 8.714], [0.0, -9.06, 8.714], [9.085, -11.921, 8.714], [6.194, -9.775, 8.714], [3.304, -7.63, 8.714], [0.413, -5.484, 8.714], [9.498, -8.345, 8.714], [6.607, -6.199, 8.714], [3.717, -4.053, 8.714], [0.826, -1.907, 8.714], [8.259, -19.074, 8.714], [5.368, -16.928, 8.714], [2.478, -14.782, 8.714], [-0.413, -12.636, 8.714], [6.607, -15.259, 7.001], [3.717, -13.113, 7.001], [0.826, -10.967, 7.001], [9.498, -17.405, 7.001], [7.02, -11.683, 7.001], [4.13, -9.537, 7.001], [1.239, -7.391, 7.001], [9.911, -13.828, 7.001], [7.433, -8.106, 7.001], [4.542, -5.96, 7.001], [1.652, -3.815, 7.001], [10.324, -10.252, 7.001], [6.194, -18.835, 7.001], [3.304, -16.69, 7.001], [0.413, -14.544, 7.001], [9.085, -20.981, 7.001]]}}], "run_times": ["starting structure from the learned potential PET-MAD (153 atoms): 28 s on 16 vCPUs (Intel Xeon).", "r²SCAN+rVV10 relaxation in our DFT code (153 atoms): 1,019 s on 60 vCPUs (AMD EPYC).", "r²SCAN+rVV10 single point in our DFT code (153 atoms): 220 s on 60 vCPUs (AMD EPYC).", "r²SCAN+rVV10 single points on the whole and its two parts in our DFT code (153 atoms): 236 s on 60 vCPUs (AMD EPYC)."]}